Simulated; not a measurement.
{"formula": "K2LaBr5", "space_group": "Pnma", "property": "orbital make-up of the electronic states", "method": {"name": "r²SCAN+rVV10, with Löwdin's projections of the states", "program": "our DFT code", "known_error": "In our tests on 61 crystals, our DFT code and VASP agreed within 0.05 eV on a centre and 1 point on a share nine times in ten, but another choice of orbitals often changes a share by 10 to 60% of itself, and typically moves a centre by 0.1 eV, or by 0.3 for an early metal's d and 0.7 for a metal's p."}, "notes": ["Our DFT code projects the states on free atoms' orbitals, made orthogonal by Löwdin's method, and our own script averages over energy, so counts and shares are approximate.", "A shell's centre is the mean energy of the middle 80% of its filled states, over all its element's atoms, and its marks are the means around their 10% and 90% points. Its count includes its share of the bonds, so a formally empty shell has one too.", "Energies are from the valence-band top, and states are counted down to −12 eV, or −17 for K 3p, La 5d and Br 4p. A shell may have gaps between its marks, so its centre is a mean and needn't be a level. Weight in a distant band can pull a mark far out, and the centre too.", "The shares of the highest filled and the lowest empty state are means over any states that are degenerate with them. Those within 0.3 eV can differ, since a flatter band nearby can outweigh that state.", "The rest of the states lies in shells that aren't named, such as most elements' outer s, or in no orbital, as between the atoms. Most metals' empty p shells aren't projected on, so their neighbours' counts and shares take in part of that weight.", "The d shell of La is wide enough to take in part of the neighbours' states, so its weight in the filled states can be too high.", "The f shell of La is empty in the free atom, so its count is mixed in from other states, and its weight in the filled states depends much on the projection.", "r²SCAN puts the empty f levels of La too low, so their share of the lowest empty states can be too high.", "These states are calculated without spin–orbit coupling, which would split Br 4p.", "The remaining notes are on the crystal's structure and ground state.", "The gap of a halide in r²SCAN+rVV10 is typically 25 to 35% too narrow, by our tests."], "structure": {"cell": {"a": 13.189, "b": 9.238, "c": 8.367}, "sites": [["K", "8d", 0.1721, 0.0058, 0.0548], ["La", "4c", 0.0078, 0.25, 0.5814], ["Br", "4c", 0.0045, 0.25, 0.9403], ["Br", "4c", 0.186, 0.25, 0.3655], ["Br", "4c", 0.2871, 0.25, 0.8312], ["Br", "8d", 0.0804, 0.5465, 0.672]], "relaxed_in": "r²SCAN+rVV10", "starting_structure": "a calculated one from the Materials Project"}, "values": {"filled_shells": {"K 3p": {"electrons_per_atom": 6.0, "centre_eV": -11.72, "lower_mark_eV": -11.8, "upper_mark_eV": -11.6}, "La 5d": {"electrons_per_atom": 1.6, "centre_eV": null, "lower_mark_eV": null, "upper_mark_eV": -0.8}, "La 4f": {"electrons_per_atom": 0.2, "centre_eV": -0.87, "lower_mark_eV": -1.7, "upper_mark_eV": -0.3}, "Br 4p": {"electrons_per_atom": 5.5, "centre_eV": -1.12, "lower_mark_eV": -2.2, "upper_mark_eV": -0.2}}, "shares_within_0.3_eV_of_the_valence_band_top_percent": {"Br 4p": 97, "La 5d": 1, "La 4f": 1, "the rest": 1}, "shares_within_0.3_eV_of_the_conduction_band_bottom_percent": {"La 4f": 96, "La 5d": 2, "Br 4p": 1, "the rest": 1}, "shares_of_the_highest_filled_state_percent": {"Br 4p": 98, "La 4f": 1, "the rest": 1}, "shares_of_the_lowest_empty_state_percent": {"La 4f": 93, "La 5d": 4, "Br 4p": 1, "the rest": 2}}, "ground_state": {"method": "r²SCAN+rVV10", "program": "our DFT code", "energy_above_hull_meV_per_atom": 0, "magnetic_order": "none"}, "notes_on_the_results": {"notes": ["Part of La 5d lies far down, among the s bands, which pull its lower mark down to −12.8 eV, and can pull its centre too, which comes out at −2.79 eV, so neither is given as a value.", "The highest energy at which K 3p holds most of the states is −11.53 eV, and the next band begins 8.90 eV above that."]}, "run_times": {"this_property": ["Our DFT code, r²SCAN+rVV10 single point with density of states (32 atoms, 3×3×3 k-mesh, 210-point k-mesh for the density of states): 3.4 min on 16 vCPUs (Intel Xeon)."]}}